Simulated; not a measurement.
{"molecule": "Fe(O2CH)", "what": "How (formato)iron ionises, takes up an electron and breaks into ions, in the gas", "formula": "CHFeO2", "ligands": {"O2CH": "formato"}, "about": "Each species is calculated as one molecule in vacuum, in its lowest form found. Molecules are chosen to fill series, and some have never been made.", "series": ["The ions of M(O2CH), in the gas", "The ions of FeX, in the gas", "Ions by the loss of O2CH from M(O2CH), in the gas", "Ions by the loss of X from FeX, in the gas"], "method": {"program": "PySCF 2.15.1, with density fitting. Our own code converges most of its orbitals, by direct minimisation, moves the atoms, and does some of its sums in a faster order.", "structures": "Relaxed in ωB97X-D3(BJ) and def2-TZVP (def2-SVP on C and H past 12 atoms), with core potentials beyond Kr, and with diffuse s and p functions for an anion. Differences of its forces gave the harmonic vibrations. Hirshfeld's charges and spins rest on spherical, spin-restricted Hartree–Fock atoms in their ground configurations, with fractional fillings.", "search": "A neutral's shapes, conformers and spins were searched with the learned potential OrbMol-v2, and then with DFT. Each ion was relaxed in its likely spins, first in def2-SVP, from the neutral's structure, from forms that the potential proposed and, with up to 8 atoms, from stretched and bent ones. It's the lowest form that any start reached, even if its bonds changed. Other isomers weren't searched for, and may lie lower.", "energies": "Differences of single points on those structures, with all electrons and scalar relativity (X2C), in x2c-TZVPPall with diffuse s, p and d functions (on H, x2c-TZVPall with a diffuse s). Each electronic state is the lowest found in ωB97X-D3(BJ), and the other methods start from it. Open shells are unrestricted, and so is a singlet where that was found to lower it. The main method is ωB97M-V, whose VV10 term is added after convergence, and B2GP-PLYP is a double hybrid. Each species has the spin that is lowest in ωB97M-V, unless all three other functionals put another lower. PBE0, and r²SCAN more so, tend to spread a hole or an extra electron too widely, which makes such ions too stable. An anion counts only if it holds its electron, in ωB97M-V and at its own structure, since the energy of one that doesn't depends on the basis.", "CCSD(T)": "On BHandHLYP's determinant of the same state, in x2c-QZVPPall with diffuse s to f functions (on H, x2c-TZVPPall with diffuse s and p). The empty orbitals are cut to the natural ones with fillings over about 10⁻⁴, and MP2 adds the rest. The valence is correlated, with the outer core of groups 1 to 12 and the filled d shell of groups 13 and 14. It isn't extrapolated to a complete basis.", "shared_terms": "Every method's value includes the same spin–orbit shift, from two-component X2C with Boettger's screening, in a split-valence basis, with 30% exact and 70% non-collinear Slater exchange, whose spin part is scaled where a transition metal's spin would otherwise change. In tests that scaling itself lowered a state by up to 0.14 eV (2% of an ionisation energy), and which states had it isn't recorded. The shift can also miss much of a degenerate level's lowering, which matters most in small radicals of heavy metals. Adiabatic values and thresholds are for 0 K, with the same unscaled zero-point energies. Vertical ones have none. An affinity is positive where the anion lies below the neutral.", "neutrals_whose_search_was_refined_in_PBE0-D3(BJ)_in_dft": ["O2CH"]}, "checks_against_measurements": ["On 24 measured vertical ionisation energies of transition metals' compounds (d⁰ and d¹⁰ halides and oxides, metallocenes and two carbonyls), ωB97M-V is off by a mean of 0.22 eV (2.3%), which passes the limit of 5% that was set beforehand, as do its trends. It had no case like this one, so this counts as unchecked.", "On 23 measured adiabatic ionisation energies of transition metals' compounds (small oxides, carbonyls, Cp compounds and three monofluorides), ωB97M-V is off by a mean of 0.22 eV (2.9%), which passes the limit of 5% that was set beforehand, as do its trends. It had no case like this one, so this counts as unchecked.", "On 36 measured adiabatic electron affinities of transition metals' compounds (mostly oxides and carbonyls, with only two halides), ωB97M-V is off by a mean of 0.20 eV (9.8%), which passes the limit of 12% that was set beforehand, as do its trends. It had no case like this one, so this counts as unchecked.", "On 14 measured vertical detachment energies (two thirds of them of metal halides' closed-shell anions), ωB97M-V is off by a mean of 0.13 eV (2.7%), but that is too few to judge. It gave no value for 1 more. Its mean signed error is -2.0%, and its largest is 0.22 eV. Its differences between related molecules are 17% off, and 5 of the 5 that are clearly not zero have the right sign. The other methods' mean errors are PBE0-D3(BJ) 11.1% on 14, r²SCAN-D4 15.0% on 14, B2GP-PLYP-D3(BJ) 5.4% on 14, CCSD(T) 1.2% on 14.", "On 16 measured thresholds of dissociative ionisation (of halomethanes, three hydrides and three carbonyls), ωB97M-V is off by a mean of 0.25 eV (2.1%), which passes the limit of 3% that was set beforehand, as do its trends. It had no case like this one, so this counts as unchecked.", "Vertical affinities and the other thresholds have no check of their own."], "check_of_the_search": "120 of these molecules, of up to 25 atoms, were drawn at random and calculated again from other starts, with twice the search. Of 63 main-group ones, 59 kept their ionisation energies and adiabatic affinity within 0.05 eV (about 0.5% of an ionisation energy), and in 1 a value changed by over 0.2 eV or only one search found the ion. Of 57 with a transition metal, 54 kept their ionisation energies and adiabatic affinity within 0.05 eV (about 0.5% of an ionisation energy), and in none a value changed by over 0.2 eV or only one search found the ion.", "check_in_a_second_code": "Psi4 1.11 repeated ωB97M-V's single points for 56 small molecules drawn at random, from its own first guess and with no search for the electronic state. Of 99 adiabatic ionisation energies and affinities, 88 agree within 0.02 eV (about 0.2% of an ionisation energy, or 1% of an affinity), and 9 differ by over 0.1 eV. In 8 of those Psi4's total energies are the higher, as they would be if it stopped in a higher state. The median difference is 0.3 meV. ", "doubts": ["Some of these results are doubtful; see the notes after them."], "ionisation": {"vertical_ionisation_energy": {"eV": {"ωB97M-V": 7.51, "PBE0-D3(BJ)": 7.66, "r²SCAN-D4": 7.7, "B2GP-PLYP-D3(BJ)": 7.65, "CCSD(T)": 7.72}, "agreement": "They agree on its sign, and span 0.21 eV (3% of ωB97M-V's).", "of_which_eV": {"spin–orbit": 0.0}}, "adiabatic_ionisation_energy": {"eV": {"ωB97M-V": 7.28, "PBE0-D3(BJ)": 7.43, "r²SCAN-D4": 7.45, "B2GP-PLYP-D3(BJ)": 7.42, "CCSD(T)": 7.42}, "agreement": "They agree on its sign, and span 0.17 eV (2% of ωB97M-V's).", "of_which_eV": {"zero-point": 0.01, "spin–orbit": 0.0}}, "the_ion's_relaxation_from_the_neutral's_structure_in_ωB97M-V_eV": -0.24, "the_orbital_that_is_emptied_in_ωB97M-V": {"percent_on": {"Fe 4s": 76, "O 2p": 8, "beyond the free atoms' filled and partly filled shells": 13}, "rms_radius_Å": 1.8, "without_that_electron_it_is_a": "quintet"}}, "attachment": {"vertical_electron_affinity": {"eV": {"ωB97M-V": 1.03, "PBE0-D3(BJ)": 0.84, "r²SCAN-D4": 1.01, "B2GP-PLYP-D3(BJ)": 0.76, "CCSD(T)": 0.92}, "agreement": "They agree on its sign, and span 0.27 eV (26% of ωB97M-V's).", "of_which_eV": {"spin–orbit": 0.0}}, "adiabatic_electron_affinity": {"eV": {"ωB97M-V": 1.16, "PBE0-D3(BJ)": 0.96, "r²SCAN-D4": 1.06, "B2GP-PLYP-D3(BJ)": 0.97, "CCSD(T)": 1.0}, "agreement": "They agree on its sign, and span 0.20 eV (17% of ωB97M-V's).", "of_which_eV": {"zero-point": 0.02, "spin–orbit": 0.0}}, "anion's_vertical_detachment_energy": {"eV": {"ωB97M-V": 1.54, "PBE0-D3(BJ)": 1.31, "r²SCAN-D4": 1.48, "B2GP-PLYP-D3(BJ)": 1.3, "CCSD(T)": 1.45}, "agreement": "They agree on its sign, and span 0.24 eV (16% of ωB97M-V's).", "of_which_eV": {"spin–orbit": 0.0}}, "the_ion's_relaxation_from_the_neutral's_structure_in_ωB97M-V_eV": -0.11, "the_extra_electron's_orbital_in_the_relaxed_anion_in_ωB97M-V": {"percent_on": {"Fe 4s": 63, "Fe 3d": 25, "beyond the free atoms' filled and partly filled shells": 7}, "rms_radius_Å": 1.9, "without_that_electron_it_is_a": "sextet"}}, "breaking": {"a_threshold_is": "The least energy that an electron has to bring, for two parts at rest in their lowest forms. An ion can appear later than that, since no barrier or rate of breaking is calculated, and attachment happens only at the molecule's resonances, which aren't calculated either. A negative threshold means that the step gives out energy. To break a bond into neutrals or an ion pair, an electron usually has to excite the molecule first, which can take several eV more than the energy given. Only the breaks that are listed were calculated, and another, such as one within a ligand or the loss of H2 or HX, may need less.", "breaks": [{"parts": [{"species": "Fe", "name": "iron atom", "spins": {"Fe": "quintet", "Fe⁺": "sextet", "Fe⁻": "quartet"}, "in_ωB97M-V_eV": {"adiabatic ionisation energy": 8.07, "adiabatic electron affinity": 0.11}}, {"species": "O2CH", "name": "the neutral radical of the formato ligand", "spins": {"O2CH": "doublet", "O2CH⁺": "singlet", "O2CH⁻": "singlet"}, "in_ωB97M-V_eV": {"adiabatic ionisation energy, to O2CH⁺ (rearranged)": 7.45, "adiabatic electron affinity": 3.5}, "notes": ["O2CH⁺ has 1 stretched or broken C–H bond (1.91 Å) and 1 new O–H contact at a bonding distance (0.99 Å).", "In the search's def2-SVP, the lowest form with the neutral's bonds is a triplet 4.2 eV higher, which may not be a minimum."]}], "thresholds": [{"bond dissociation energy at 0 K": "Fe(O2CH) → Fe + O2CH", "eV": {"ωB97M-V": 3.6, "PBE0-D3(BJ)": 3.75, "r²SCAN-D4": 3.82, "B2GP-PLYP-D3(BJ)": 3.82, "CCSD(T)": 3.94}, "agreement": "They agree on its sign, and span 0.34 eV (9% of ωB97M-V's).", "of_which_eV": {"zero-point": -0.14, "spin–orbit": 0.0}}, {"dissociative ionisation": "e⁻ + Fe(O2CH) → Fe⁺ + O2CH + 2 e⁻", "eV": {"ωB97M-V": 11.67, "PBE0-D3(BJ)": 11.41, "r²SCAN-D4": 11.56, "B2GP-PLYP-D3(BJ)": 11.62, "CCSD(T)": 11.81}, "agreement": "They agree on its sign, and span 0.40 eV (3% of ωB97M-V's).", "of_which_eV": {"zero-point": -0.14, "spin–orbit": 0.0}, "dissociation_energy_of_Fe(O2CH)⁺_into_these_in_ωB97M-V_eV": 4.39}, {"dissociative ionisation": "e⁻ + Fe(O2CH) → Fe + O2CH⁺ (rearranged) + 2 e⁻", "eV": {"ωB97M-V": 11.05, "PBE0-D3(BJ)": 11.4, "r²SCAN-D4": 11.62, "B2GP-PLYP-D3(BJ)": 11.18, "CCSD(T)": 11.36}, "agreement": "They agree on its sign, and span 0.57 eV (5% of ωB97M-V's).", "of_which_eV": {"zero-point": -0.04, "spin–orbit": 0.0}, "dissociation_energy_of_Fe(O2CH)⁺_into_these_in_ωB97M-V_eV": 3.77}, {"dissociative attachment": "e⁻ + Fe(O2CH) → Fe⁻ + O2CH", "eV": {"ωB97M-V": 3.49, "PBE0-D3(BJ)": 3.52, "r²SCAN-D4": 3.35, "B2GP-PLYP-D3(BJ)": 3.76, "CCSD(T)": 4.01}, "agreement": "They agree on its sign, and span 0.66 eV (19% of ωB97M-V's).", "of_which_eV": {"zero-point": -0.14, "spin–orbit": 0.0}, "dissociation_energy_of_Fe(O2CH)⁻_into_these_in_ωB97M-V_eV": 4.65}, {"dissociative attachment": "e⁻ + Fe(O2CH) → Fe + O2CH⁻", "eV": {"ωB97M-V": 0.1, "PBE0-D3(BJ)": 0.42, "r²SCAN-D4": 0.61, "B2GP-PLYP-D3(BJ)": 0.21, "CCSD(T)": 0.36}, "agreement": "They agree on its sign, and span 0.51 eV (510% of ωB97M-V's).", "of_which_eV": {"zero-point": -0.08, "spin–orbit": 0.0}, "dissociation_energy_of_Fe(O2CH)⁻_into_these_in_ωB97M-V_eV": 1.27}, {"ion pair": "e⁻ + Fe(O2CH) → Fe⁺ + O2CH⁻ + e⁻", "eV": {"ωB97M-V": 8.17, "PBE0-D3(BJ)": 8.08, "r²SCAN-D4": 8.35, "B2GP-PLYP-D3(BJ)": 8.01, "CCSD(T)": 8.24}, "agreement": "They agree on its sign, and span 0.34 eV (4% of ωB97M-V's).", "of_which_eV": {"zero-point": -0.08, "spin–orbit": 0.0}}]}], "notes": ["In ωB97M-V the lowest dissociative ionisation here is e⁻ + Fe(O2CH) → Fe + O2CH⁺ (rearranged) + 2 e⁻, at 11.05 eV. Another is lower in r²SCAN-D4.", "Of the thresholds given, the lowest whose ion keeps its own bonds is e⁻ + Fe(O2CH) → Fe⁺ + O2CH + 2 e⁻, at 11.67 eV.", "In ωB97M-V the lowest dissociative attachment here is e⁻ + Fe(O2CH) → Fe + O2CH⁻, at 0.10 eV. It's the lowest in the other methods too."]}, "structures": [{"species": "Fe(O2CH)", "spin": "sextet", "⟨S²⟩_in_ωB97M-V": 8.76, "spins_relaxed": ["doublet", "quartet", "sextet"], "electronic_energies_of_other_low_spins_over_this_one_eV": {"quartet": {"ωB97M-V": 0.05, "PBE0-D3(BJ)": 0.41, "r²SCAN-D4": 0.37, "B2GP-PLYP-D3(BJ)": 0.55, "note": "This is a mixture of spins (⟨S²⟩ is 4.06 in ωB97M-V), so the pure quartet's gap may differ much."}}, "starts_relaxed": {"by the learned potential": 58, "by DFT": 15}, "in_ωB97X-D3(BJ)": {"parts": [{"part": "Fe", "count": 1, "Hirshfeld_charge_e": 0.32, "Hirshfeld_spin": 4.78}, {"part": "O2CH", "count": 1, "distances_Å": {"Fe–O": [2.095, 2.1]}, "Hirshfeld_charge_e": -0.31, "Hirshfeld_spin": 0.22}], "angles_degrees": {"O–Fe–O": [63]}, "zero_point_energy_eV": 0.632, "harmonic_wavenumbers_cm⁻¹": "222 250 362 830 1093 1332 1426 1602 3081", "atoms_Å": "Fe 0.000 0.000 0.000; O 0.074 1.870 -0.942; C -0.466 1.342 -1.954; O -0.765 0.116 -1.952; H -0.676 1.954 -2.841"}}, {"species": "Fe(O2CH)⁺", "spin": "quintet", "⟨S²⟩_in_ωB97M-V": 6.01, "spins_relaxed": ["singlet", "triplet", "quintet", "septet"], "starts_relaxed": {"by the learned potential": 26, "by DFT": 6}, "in_ωB97X-D3(BJ)": {"parts": [{"part": "Fe", "count": 1, "Hirshfeld_charge_e": 1.01, "Hirshfeld_spin": 3.71}, {"part": "O2CH", "count": 1, "distances_Å": {"Fe–O": [1.955, 1.955]}, "Hirshfeld_charge_e": -0.01, "Hirshfeld_spin": 0.29}], "angles_degrees": {"O–Fe–O": [68]}, "zero_point_energy_eV": 0.644, "harmonic_wavenumbers_cm⁻¹": "304 337 446 852 1090 1286 1402 1510 3169", "atoms_Å": "Fe 0.000 0.000 0.000; O 0.968 0.960 -1.402; C -0.092 1.642 -1.589; O -1.099 1.371 -0.857; H -0.135 2.429 -2.347"}}, {"species": "Fe(O2CH)⁻", "spin": "quintet", "⟨S²⟩_in_ωB97M-V": 6.02, "spins_relaxed": ["singlet", "triplet", "quintet", "septet"], "starts_relaxed": {"by the learned potential": 46, "by DFT": 9}, "in_ωB97X-D3(BJ)": {"parts": [{"part": "Fe", "count": 1, "Hirshfeld_charge_e": -0.4, "Hirshfeld_spin": 3.93}, {"part": "O2CH", "count": 1, "distances_Å": {"Fe–O": [2.357, 2.36]}, "Hirshfeld_charge_e": -0.6, "Hirshfeld_spin": 0.07}], "angles_degrees": {"O–Fe–O": [56]}, "zero_point_energy_eV": 0.611, "harmonic_wavenumbers_cm⁻¹": "57 196 406 802 1080 1360 1416 1652 2893", "atoms_Å": "Fe 0.000 0.000 0.000; O 2.043 0.347 1.129; C 1.509 -0.046 2.193; O 0.316 -0.419 2.298; H 2.139 -0.066 3.111"}}], "notes_on_the_results": {"doubts": ["ωB97M-V is 0.52 eV from CCSD(T) for e⁻ + Fe(O2CH) → Fe⁻ + O2CH, so the main value is unsure.", "The quartet of Fe(O2CH) lies too close to its sextet to be sure of its spin.", "The methods disagree on the spin of Fe⁺: the quartet is lower in ωB97M-V, by up to 0.13 eV. The relaxed Fe⁺ is taken as the sextet in every method."]}, "run_times": ["search over shapes, conformers and spins, with the learned potential OrbMol-v2 (5 atoms): 21 s on 4 vCPUs (AMD EPYC).", "ωB97X-D3(BJ) relaxations of a neutral species, with its vibrations, and its single points in four functionals and with spin–orbit coupling, and its ions at that structure, its Hartree–Fock orbitals and its dipole in small fields, in PySCF, 3 runs (1 to 5 atoms): 86 to 1,254 s each on 4 vCPUs (AMD EPYC).", "CCSD(T) in a quadruple-zeta basis, in PySCF, 6 runs (5 atoms): 164 to 630 s each on 16 vCPUs (AMD EPYC, Intel Xeon).", "search over the ions' shapes, conformers and spins, with the learned potential OrbMol-v2, 2 runs (4 to 5 atoms): 30 to 32 s each on 4 vCPUs (AMD EPYC).", "ωB97X-D3(BJ) relaxations of a cation, with its vibrations, and its single points in four functionals and with spin–orbit coupling, in PySCF, 3 runs (1 to 5 atoms): 60 to 351 s each on 4 vCPUs (AMD EPYC).", "ωB97X-D3(BJ) relaxations of an anion, with its vibrations, and its single points in four functionals and with spin–orbit coupling, in PySCF, 3 runs (1 to 5 atoms): 66 to 710 s each on 4 vCPUs (AMD EPYC).", "CCSD(T) in a quadruple-zeta basis, in PySCF, 6 runs (1 to 4 atoms): 13 to 82 s each on 4 vCPUs (AMD EPYC)."]}